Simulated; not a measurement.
{"formula": "CH8CuN2O5P2", "space_group": "C2/c", "property": "effective masses", "method": {"name": "r²SCAN+rVV10 without spin–orbit coupling or phonons, as the bare bands' conductivity masses, averaged over each edge's carriers at 300 K", "program": "The DFT code and BoltzTraP2 26.3.1"}, "notes": ["A carrier's mass is the harmonic mean over directions.", "The distance to the next band is the least at one k-point, among the states within 0.1 eV of the edge.", "A density-of-states mass is that of one band with both spins which would hold as many carriers.", "The moments are held in their order, which a real crystal may have lost at 300 K. Another order, even of nearly the same energy, can halve or double a heavy mass.", "Values are capped at 50 mₑ. A heavier mass is only rough, and the interpolation's noise can make it far too light.", "Coordinates of k are in the reciprocal axes of the conventional cell.", "The remaining notes are on the crystal's structure and ground state.", "r²SCAN binds monovalent Cu in oxides too weakly against divalent Cu and the metal, by about 0.1 eV for each Cu atom in our test against measurement. So it makes Cu₂O unstable against CuO and Cu, though the real one is stable.", "Without a U, the gap in r²SCAN+rVV10 of a compound with moments on an open d shell can be several times too narrow.", "r²SCAN+rVV10 can choose the wrong magnetic order, or give one to a crystal that really has none."], "caution": "Some of these results are doubtful; see the notes after them.", "structure": {"cell": {"a": 11.878, "b": 7.375, "c": 8.174, "beta": 99.43}, "sites": [["N", "8f", 0.074, 0.4275, 0.3619], ["H", "8f", 0.0652, 0.4368, 0.8785], ["H", "8f", 0.1142, 0.3526, 0.4581], ["H", "8f", 0.2235, 0.0483, 0.3421], ["H", "8f", 0.2263, 0.2589, 0.1704], ["Cu", "4a", 0, 0, 0], ["C", "4e", 0, 0.3344, 0.25], ["P", "8f", 0.1795, 0.1245, 0.7963], ["O", "4e", 0, 0.1635, 0.25], ["O", "8f", 0.0973, 0.1784, 0.913], ["O", "8f", 0.1361, 0.1337, 0.6109]], "relaxed_in": "r²SCAN+rVV10", "starting_structure": "a measured one from the Crystallography Open Database"}, "values": {"electron_mass_mₑ": 22, "electron_masses_by_direction_mₑ": {"at 19° from the normal to the ab plane": 12, "at 19° from a": 26, "along b": "over 50"}, "electron_density_of_states_mass_mₑ": 11, "effective_density_of_conduction_states_at_300_K_per_cm3": 8.7e+20, "conduction_bottom_at": "near k = (0.5, 0, −0.25)", "distance_to_the_next_conduction_band_of_its_spin_eV": 0.0, "distance_to_the_conduction_bottom_of_the_other_spin_eV": 2.99, "hole_mass_mₑ": 3.7, "hole_masses_by_direction_mₑ": {"along c": 1.8, "along b": 4.5, "normal to the bc plane": "over 50"}, "hole_density_of_states_mass_mₑ": 4.3, "effective_density_of_valence_states_at_300_K_per_cm3": 2.2e+20, "valence_top_at": "zone-boundary point k = (0.5, 0.5, 0)", "distance_to_the_next_valence_band_of_its_spin_eV": 0.45, "distance_to_the_valence_top_of_the_other_spin_eV": 0.55}, "ground_state": {"method": "r²SCAN+rVV10", "program": "dft", "energy_above_hull_meV_per_atom": 246, "magnetic_order": "ferromagnetic", "kind_of_order_is_decided_in_this_method": false}, "notes_on_the_results": {"notes": ["Electrons, whose edge lies at a point near k = (0.5, 0, −0.25): 12.2 mₑ at 19° from the normal to the ab plane, 26.1 at 19° from a and 59 along b, with a harmonic mean of 21.8. Their density-of-states mass, that of one band with both spins which would hold as many carriers as all their valleys do, is 10.7 mₑ. At the edge's own wavevector, the next band of its spin lies 0.12 eV higher. Among the states within 0.1 eV of the edge, that vertical distance falls to zero. The other spin's edge lies about 2.99 eV higher.", "Holes, whose edge lies at the zone-boundary point k = (0.5, 0.5, 0): 1.75 mₑ along c, 4.53 along b and 100 normal to the bc plane, with a harmonic mean of 3.75. Their density-of-states mass, that of one band with both spins which would hold as many carriers as all their valleys do, is 4.30 mₑ. At the edge's own wavevector, the next band of its spin lies 0.70 eV lower. Among the states within 0.1 eV of the edge, that vertical distance falls to about 0.45 eV. The other spin's edge lies about 0.55 eV lower.", "The gap of these bands, 1.20 eV, is well under HSE06's, 4.04, but HSE06 can overstate the gaps of such compounds, so either may be the nearer.", "The remaining notes are on the crystal's structure and ground state.", "Its volume ends 5% smaller than in the measured structure from which it began. The calculation leaves out thermal and zero-point expansion.", "The magnetic order is undecided, since the lowest states are too close to rank with confidence.", "The gap depends on the order: in r²SCAN+rVV10 and on the same k-points, another state, with opposed spins and no net moment, has a gap that is 0.21 eV wider."], "on_the_method": {"known_error": "We have no test on magnets or on bands as narrow as its electrons' and holes', whose masses depend strongly on the functional, and whose real carriers often hop as small polarons."}}, "run_times": {"this_property": ["r²SCAN+rVV10 single point with band energies, 6 runs (38 atoms, 128 k-points, spin-polarised): from 21 s (bands at 2 k-points) to 65 s (bands at 320 k-points) on 16 vCPUs (AMD EPYC), summing to 4.2 min.", "BoltzTraP2, band interpolation and Boltzmann transport (38 atoms, 4 bands, 568 irreducible k-points): 6 s on 4 vCPUs (AMD EPYC).", "Together these used 67 vCPU-minutes."]}}